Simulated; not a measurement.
{"formula": "ZnAl2Te4", "space_group": "I-4", "property": "point defect", "of": {"defect": "Te on Al's site", "site": ["Al", "2b", 0, 0, 0.5]}, "method": {"name": "HSE06 supercell at one k-point, with the atoms held where r²SCAN+rVV10 left them after a search in PBEsol, and corrected for its size", "program": "VASP 6.6.1, with our DFT code for the band gap and the permittivities, and pydefect 0.10.1 for the correction", "known_error": "This sort of defect wasn't checked systematically, but donors' levels deeper than 0.1 eV were 0.3 eV from measured ones on average, and anion vacancies' 0.5 eV."}, "notes": ["Charges from +3 to −3 were calculated, in a supercell of 56 atoms whose images lie 12.0 Å apart. There, at one mean-value k-point, away from Γ, VASP relaxed 23 defect structures with PBEsol, and then, with r²SCAN+rVV10, the best at each charge that the defect held. A relaxation stops, often at its first step in the second functional, once it is predicted to gain under 4 meV more in the first or 8 meV in the second, and that gain is counted. One that runs out of steps may have up to 50 meV left. The size correction (after Kumagai and Oba) uses a static permittivity of 9.6 to 9.8 by axis. Of two sites it is on the one that is lowest at a charge of +3, by 0.18 eV in PBEsol. Its other charges were started only there, and on another site its levels may differ.", "Only the nearest neighbours are listed, so longer bonds may be left out.", "The remaining notes are on the crystal's structure and ground state.", "The gap in r²SCAN+rVV10 is typically 20 to 30% too narrow, by our tests.", "With spin–orbit coupling a gap in r²SCAN+rVV10 is usually too narrow, so it needn't be nearer the real one than the gap without."], "caution": "Some of these results are doubtful; see the notes after them.", "values": {"host_band_gap_eV": 2.44, "stable_charges": [1, 0, -1, -3], "further_charges_may_be_stable": true, "transition_levels": [{"charges": "+1/0", "above_valence_band_eV": 0.82, "below_conduction_band_eV": 1.62}, {"charges": "0/-1", "above_valence_band_eV": 1.22, "below_conduction_band_eV": 1.22}, {"charges": "-1/-3", "above_valence_band_eV": 2.08, "below_conduction_band_eV": 0.36}]}, "structure": {"cell": {"a": 6, "c": 11.829}, "sites": [["Zn", "2a", 0, 0, 0], ["Al", "2b", 0, 0, 0.5], ["Al", "2c", 0, 0.5, 0.25], ["Te", "8g", 0.2349, 0.2617, 0.6328]], "relaxed_in": "r²SCAN+rVV10", "starting_structure": "a calculated one from the Materials Project"}, "ground_state": {"method": "r²SCAN+rVV10", "program": "our DFT code", "energy_above_hull_meV_per_atom": 0, "magnetic_order": "none"}, "notes_on_the_results": {"notes": ["VASP then ran HSE06 on six of the defect's structures and on the perfect cell, with the atoms held. Those are the states that were stable in r²SCAN or might become so, and the hybrid hasn't tested any other charge. The valence-band top is the perfect cell's highest level, moved by r²SCAN's step from its k-point to the true top, and the gap of 2.4 eV is HSE06's by our DFT code. These values leave out spin–orbit coupling, which narrows the ground state's gap by 0.27 eV.", "As the Fermi level rises through the gap, the defect's charge goes from +1 to 0, then −1, then −3. (+1/0) lies 0.82 eV above the valence-band top and 1.62 eV below the conduction-band bottom. (0/−1) lies 1.22 eV above the valence-band top and 1.22 eV below the conduction-band bottom. (−1/−3) lies 2.08 eV above the valence-band top and 0.36 eV below the conduction-band bottom. It takes more than one electron at once, but there the charge −2 lies 0.09 eV higher, so near that a negative U isn't shown.", "Counting from the valence-band top, the study from r²SCAN+rVV10's energies, in the same gap, has (+1/0) at 0.82 eV; (0/−1) at 1.30 eV; (−1/−3) at 2.06 eV.", "At a charge of +1, it has 4 Te at 2.90 to 2.98 Å, where Al had 4 Te at 2.63 Å. At a charge of 0, with one unpaired electron and 85% of the atoms' spin on two Te, it has 4 Te at 2.90 to 3.35 Å, where Al had 4 Te at 2.63 Å, and lies 0.7 Å off the site. At a charge of −1, it has 3 Te at 2.91 Å and 1 Al at 3.43 Å, where Al had 4 Te at 2.63 Å (of which 1 Te is now 3.66 Å away), and lies 1.0 Å off the site. At a charge of −3, it has 1 Al at 2.67 Å and 2 Te at 2.81 to 2.93 Å, where Al had 4 Te at 2.63 Å (of which 2 Te are now 3.65 to 3.68 Å away), and lies 1.5 Å off the site, and one Te atom has moved 1.0 Å away from the defect's site.", "HSE06 often makes so wide a gap too narrow, by a few tenths of an eV or, in the widest, by over 2 eV, so levels may lie further from one edge or both than is given, and one just inside the true gap may be missed."]}, "run_times": {"this_property": ["Our DFT code, r²SCAN single point, 2 runs (7 atoms): 8 s (4×4×4 k-mesh) and 13 s (200 k-points) on 4 vCPUs (AMD EPYC).", "Our DFT code, r²SCAN single point with band energies, 3 runs (7 atoms): from 8 s (5×5×5 k-mesh, bands at 4 k-points) to 15 s (4×4×4 k-mesh, bands at 62 k-points) on 4 vCPUs (AMD EPYC), summing to 37 s.", "Our DFT code, HSE06 single point with band energies (7 atoms, 4×4×4 k-mesh, bands at 2 k-points): 48 s on 16 vCPUs (AMD EPYC).", "Our DFT code, r²SCAN DFPT Γ-point phonons, permittivity and Born charges with their ground state (7 atoms, 75 k-points, 7×7×7 k-mesh for the density and further k-points of its own for the field's response): 44 s on 16 vCPUs (AMD EPYC).", "pydefect, finite-size charge corrections, 30 runs: 1 to 3 s each on 4 vCPUs, summing to 68 s.", "Its runs, timed or not, include those on the perfect crystal, and the semilocal search for the defect's structures."]}}